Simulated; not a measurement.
{"formula": "Y2Si2O7", "space_group": "P2_1/m", "property": "lattice thermal conductivity", "of": {"temperature_K": 600}, "method": {"name": "the phonons' Boltzmann equation with three-phonon, four-phonon and isotope scattering, and wave-like tunnelling between branches, on forces from r²SCAN", "program": "The DFT code, phono3py 4.13 and FourPhonon 1.3, with our own scripts for the force constants", "known_error": "In our test of r²SCAN near 300 K on 44 crystals that are bonded in three dimensions, it lay typically 13% above single crystals' measured values and 50% above polycrystals', and one in ten was off by a factor of 2."}, "notes": ["The crystal is taken as perfectly ordered, and any mixing of its elements on one kind of site, as in a solid solution, would usually lower the conductivity, and greatly if their masses differ widely.", "The conductivity is a mean over directions, for the perfect lattice as it is at 0 K, whether or not that survives to this temperature.", "The force constants were fitted to the forces in 70 randomly displaced supercells, with Born charges found by perturbation theory with r²SCAN.", "The strongest bonds set the cubic forces' share, which says little of a loosely held atom.", "The carriers' medians are weighted by the heat that each mode carries, and that of the free path needn't be the product of the other two. These medians follow whichever modes still carry the heat, so more scattering can raise them.", "Branches are counted from the lowest at each wavevector.", "The phonons' mesh has 315 wavevectors, and a listed mode's share of the heat is that of all its equivalent wavevectors together. The modes nearest Γ also stand for the longer waves that the mesh misses, so their shares, and those of the lowest frequencies, depend on the mesh.", "Tunnelling between branches is in the conductivity, and is left out of the shares of the heat and of the medians. Tunnelling isn't calculated again for any figure in grains, with one isotope or without four-phonon scattering.", "The grains' walls are taken to scatter every phonon.", "Wavevectors q are in the reciprocal axes of the conventional cell.", "The remaining notes are on the crystal's structure and ground state.", "A real form can lie above another if it is made at high pressure or temperature. DFT can also misrank two forms, as r²SCAN puts rutile above anatase, and hcp Co above bcc.", "The gap in r²SCAN is typically 20 to 30% too narrow, by our tests."], "caution": "The crystal's structure or ground state is in some doubt; see the notes after the results.", "values": {"conductivity_W_per_m_K": 3.8, "conductivity_by_axis_W_per_m_K": {"a": 3.6, "b": 4.1, "c": 3.8}, "isotopically_pure_conductivity_W_per_m_K": 3.8, "conductivity_in_100_nm_grains_W_per_m_K": 3.0, "lattice_thermal_diffusivity_mm2_per_s": 1.3, "isochoric_heat_capacity_MJ_per_m3_K": 2.85, "heat_carriers": {"median_free_path_nm": 24, "median_speed_km_per_s": 3.6, "median_lifetime_ps": 5.3, "percent_of_heat_capacity_that_carries_half_the_heat": 0.57}, "frequency_below_which_heat_is_carried_cm-1": {"50%": 68, "90%": 195}, "percent_of_heat_by_frequency_cm-1": {"0 to 50": 35, "50 to 100": 40, "100 to 150": 11, "150 to 200": 4, "200 to 250": 2, "250 to 300": 1, "300 to 350": 1, "350 to 400": 0, "400 to 450": 1, "over 450": 5}, "percent_of_heat_by_branch": {"1": 32, "2": 24, "3": 21, "4": 4, "5": 2, "6": 2, "7 to 66": 16}, "modes_that_carry_the_most_heat": [{"branch": 1, "at": "q = (0, 0, 1/7)", "equivalent_wavevectors": 2, "frequency_cm-1": 25, "speed_km_per_s": 3.8, "lifetime_ps": 46, "percent_of_heat": 2.9}, {"branch": 3, "at": "q = (1/9, 0, 0)", "equivalent_wavevectors": 2, "frequency_cm-1": 47, "speed_km_per_s": 5.9, "lifetime_ps": 15, "percent_of_heat": 2.7}, {"branch": 3, "at": "q = (0, 0, 1/7)", "equivalent_wavevectors": 2, "frequency_cm-1": 46, "speed_km_per_s": 6.5, "lifetime_ps": 14, "percent_of_heat": 2.6}, {"branch": 1, "at": "q = (0, 1/5, 1/7)", "equivalent_wavevectors": 4, "frequency_cm-1": 44, "speed_km_per_s": 4.3, "lifetime_ps": 14, "percent_of_heat": 2.4}, {"branch": 3, "at": "q = (0, 1/5, 0)", "equivalent_wavevectors": 2, "frequency_cm-1": 59, "speed_km_per_s": 6.8, "lifetime_ps": 8.2, "percent_of_heat": 2.3}, {"branch": 3, "at": "q = (1/9, 0, −1/7)", "equivalent_wavevectors": 2, "frequency_cm-1": 57, "speed_km_per_s": 6.5, "lifetime_ps": 10, "percent_of_heat": 2.2}, {"branch": 1, "at": "q = (0, 1/5, 0)", "equivalent_wavevectors": 2, "frequency_cm-1": 32, "speed_km_per_s": 3.8, "lifetime_ps": 25, "percent_of_heat": 2.1}, {"branch": 1, "at": "q = (1/9, 0, 0)", "equivalent_wavevectors": 2, "frequency_cm-1": 30, "speed_km_per_s": 4.0, "lifetime_ps": 26, "percent_of_heat": 2.1}], "heat_capacity_weighted_anharmonic_linewidth_percent_of_frequency": 3.2, "cubic_forces_at_classical_thermal_displacements_percent_of_harmonic": 19, "four_phonon_percent_of_heat_carrying_phonons_scattering": 7, "tunnelling_percent_of_conductivity": 14}, "structure": {"cell": {"a": 5.039, "b": 8.074, "c": 7.342, "beta": 108.82}, "sites": [["Y", "4f", 0.2296, 0.0079, 0.2521], ["Si", "2e", 0.1532, 0.25, 0.5732], ["Si", "2e", 0.7131, 0.25, 0.1326], ["O", "2e", 0.4279, 0.25, 0.1856], ["O", "2e", 0.9288, 0.25, 0.6872], ["O", "2e", 0.9897, 0.25, 0.3354], ["O", "4f", 0.2173, 0.5847, 0.9663], ["O", "4f", 0.3305, 0.0805, 0.5934]], "relaxed_in": "r²SCAN", "starting_structure": "a calculated one from the Materials Project"}, "ground_state": {"method": "r²SCAN", "program": "dft", "energy_above_hull_meV_per_atom": 6, "magnetic_order": "none"}, "notes_on_the_results": {"notes": ["The conductivity would be 7% higher without four-phonon scattering, and unchanged in the relaxation-time approximation.", "Our own correction for the longest sound waves, which phono3py's mesh samples poorly, gives 15% of the conductivity.", "A separate calculation of its harmonic spectrum, by frozen waves, found no imaginary mode at its own wavevectors.", "The remaining notes are on the crystal's structure and ground state.", "The crystal lies 6 meV per atom above another structure of this formula, a measured one (COD 2013549) in space group C2/m."]}, "run_times": {"this_property": ["Drawing of randomly displaced supercells: 2 s on 4 vCPUs (Intel Xeon).", "r²SCAN single point, 68 runs: from 7 s (66 atoms, 6 k-points) to 29 s (110 atoms, 2×2×2 k-mesh) on 16 vCPUs (AMD EPYC), summing to 14 min.", "r²SCAN single point, 6 runs (66 atoms, 4 k-points): 15 to 19 s each on 4 vCPUs (AMD EPYC), summing to 1.7 min.", "r²SCAN DFPT permittivity and Born charges with their ground state (22 atoms, 36 k-points, further k-points of its own for the field's response): 42 s on 4 vCPUs (Intel Xeon 6975P-C).", "phono3py and FourPhonon, phonon Boltzmann transport with three-phonon scattering and randomly sampled four-phonon processes, after a fit of force constants to given forces (22 atoms, 315 three-phonon q-points): 7.5 min on 16 vCPUs (Intel Xeon).", "Together these used 5.9 vCPU-hours."]}}